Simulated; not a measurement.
{"film": "amorphous InGaZnO₄ of low density (5.24 g/cm³)", "defect": "two H in an oxygen vacancy", "method": "Plane-wave PAW DFT in VASP 6.6.1, with the potentials In_d, Ga_d_GW, Zn, O and H, at 450 eV, in a periodic amorphous cell of about 72 metal atoms, made self-consistent at the one k-point (¼, ¼, ¼). Each run begins with a rough one in PBEsol, which in a charged cell gives a BRMIX warning, as it starts from neutral atoms. Every run is a single point at a structure that r²SCAN relaxed in our DFT code, in a cell that a learned potential had quenched. A defect's structure is a minimum from a search about one site. It needn't be the lowest there, nor its charge the stable one. The cell has one defect for about 100 O, and a uniform background cancels any charge. Its O are matched to the perfect film's by the least movement, which also names any vacant site, and a distance from the defect is from the nearest of that site and its H. r²SCAN and LAK are meta-GGAs, and HSE06 is a screened hybrid. A shift is a core electron's binding energy, as XPS sees it, less its element's mean in the perfect cell. An initial-state shift has no hole, and is that of the depth of r²SCAN's 1s level, for the metals too. A shift with the hole comes from the cost in total energy of taking an electron from one atom's O 1s, In 3d, Ga 2p or Zn 2p shell and out of the cell, while the valence electrons relax, without spin, and the atoms and the other core electrons are held. That cost less the 1s level's depth is set against its mean over eight O, or two atoms of that metal, drawn at random from the perfect cell, and the difference is added to the initial-state shift. A defect's cell is aligned with the perfect one on the levels of the half of the atoms that lie furthest from the defect. The atoms described are any hydroxyl's O, the nearest metal to any H on metal and, where electrons are trapped, the nearby metal or pair of metals whose spheres gain most s electrons in r²SCAN. Beside an H, those must also match the metals that hold the electrons in our DFT code. If that leaves no O or no metal, the most changed one is added, which is that within 4 Å whose 1s level the defect moves most, up or down. In, Ga and Zn count as bonded to O within 2.65, 2.35 and 2.5 Å, and to H within 2.45, 2.2 and 2.25, and H to O within 1.3.", "film's_making": "The film is modelled by 8 cubic, periodic and stoichiometric cells of 168 atoms, with no surface and no hydrogen of their own. A learned potential cooled each from a melt, at 10 K/ps from 1,900 to 700 K, in a swollen box that it then released, which left it less dense, with wider voids. r²SCAN relaxed the cells to zero pressure, though a cube keeps a shear stress of about 1 GPa, and aged them: it put a vacancy (neutral, and +2) or a proton at each O, or a hydride beside each metal atom, relaxed, undid that and relaxed again, and kept any form that was over 0.04 eV lower with no O–O or metal–metal bond. A wider search can still find lower ones. A sputtered or ALD film isn't made so, and its structure may differ.", "known_errors": "An initial-state shift can have the wrong sign beside a defect: in our first 450 or so defects, r²SCAN's hole added 0.4 to 1.0 eV at a hydroxyl, and took 0.3 to 1.0 eV from a metal with trapped electrons, 0.2 ± 0.1 from a hydride's metal and 0.1 ± 0.2 from an O beside a vacancy. Beside a charged defect that was alone, with no free carriers, the shifts would be roughly 0.2 eV higher for each positive charge and lower for each negative one, which can be 100% of them, and that isn't added. The few drawn atoms leave the zero of the shifts with a hole unsure by about 0.04 eV, or 8% of a shift of 0.5 eV. In five defects' cells, a cutoff of 600 eV or four k-points moved r²SCAN's shifts by at most 0.01 eV, or 2% of their mean size. Between gases, such shifts were within about 5% of those of PySCF with all electrons, though each metal had only two or three gases. No larger cell was tried, and no second code has repeated a film.", "lab_check": "Against hydroxyls' measured O 1s shifts in eight crystalline hydroxides and oxyhydroxides, r²SCAN's were 14% (0.16 eV) off on average, mostly too small, which passes our bar of 25%. LAK's and HSE06's were 12% off. In amorphous InGaZnO₄, ZnGa₂O₄ and ZnAl₂O₄, seven separations of O 1s from a metal's line, less the same in that metal's own oxide, were 92% (0.23 eV) off in r²SCAN, which misses that bar, though the sources themselves scatter by 0.1 to 0.3 eV. The shifts of metal–metal bonds in GaSe and InSe had the right sign and were 33% too small, but are too few for a test. No shift at a vacancy or a hydride was checked.", "series": "XPS shifts: pairs of H in oxygen vacancies in amorphous InGaZnO₄ of low density (5.24 g/cm³)", "cell": {"name": "cell 7, site 142", "atoms_with_no_defect": "In24 Ga24 Zn24 O96", "side_Å": 13.43, "film's_density_g/cm³": 5.24}, "charge": "+2", "hydrogen_is": "one H on metal and a hydroxyl", "metals_about_the_vacant_site_in_the_perfect_film": "Ga2Zn2", "atoms_within_4_Å_of_the_defect_or_described_below,_by_their_numbers_in_this_cell,_xyz_in_Å": "the vacant site: -0.31 0.09 0.06; H 167: 0.00 0.00 0.00; H 168: -4.35 -0.47 0.70; O 103: -4.94 0.01 1.31; Ga 41: 0.08 -0.85 1.49; Ga 37: 0.99 1.04 -0.98; O 138: -3.30 -1.90 -0.36; O 106: -2.70 1.44 0.24; In 20: -3.99 1.82 1.86; In 5: 6.52 -0.57 1.11; Zn 59: -1.17 2.49 0.66; O 166: 0.17 2.64 -0.61; O 78: 1.46 -1.97 1.13; O 160: -6.40 -2.03 -0.30; O 91: 2.68 0.59 -0.44; O 129: 0.09 0.41 2.80; Ga 47: -4.87 -2.73 -0.95; O 86: -1.42 -1.83 1.85; O 163: 0.93 0.55 -2.76; O 92: -2.99 0.42 3.27; Zn 58: -2.77 -1.14 -1.99; Ga 43: -2.58 -1.38 3.22; Zn 64: 2.93 -1.40 -0.03; O 136: -2.32 0.61 -2.56; O 87: -4.97 1.66 -1.80; O 90: -3.70 -2.88 2.94; In 4: -2.59 -3.36 1.04; Ga 44: -3.12 1.84 -1.50; O 156: 2.31 -1.92 -1.85; O 123: 6.04 1.09 -0.21; O 113: 6.66 -2.47 2.48; O 74: -4.82 -1.48 -2.76; Ga 25: -6.21 2.43 -0.64; O 115: -4.56 -4.19 0.46; O 111: -5.23 3.15 0.74; Zn 48: -5.37 -3.79 2.19; Ga 32: 1.86 -0.93 -3.31", "about_this_form": ["The film doesn't go back once this defect is undone, so its changes include a lasting rearrangement."], "atoms": [{"line": "O 1s of atom 103", "is": "a hydroxyl's O", "neighbours_(and_how_many_O_each_metal_has)": "In at 2.07 Å (6 O), In at 2.11 Å (6 O); H at 0.977 Å", "from_the_defect_Å": 0.98, "in_the_perfect_film": "Ga at 1.86 Å (4 O), In at 2.04 Å (6 O), In at 2.16 Å (6 O)", "moved_from_there_Å": 0.57, "initial-state_shift_in_r²SCAN_eV": 0.26, "of_which_the_change_from_the_perfect_film_eV": 0.63, "shift_with_the_hole_eV": {"r²SCAN": 0.87, "LAK": 1.01, "HSE06": 0.86}}, {"line": "Ga 2p of atom 41", "is": "the nearest metal to an H on metal", "neighbours": "O at 1.81, 1.82 and 1.82 Å; H at 1.72 Å; nearest metal Ga at 3.22 Å", "from_the_defect_Å": 1.72, "in_the_perfect_film": "O at 1.82, 1.82, 1.85 and 1.86 Å; nearest metal Ga at 3.09 Å", "moved_from_there_Å": 0.12, "initial-state_shift_in_r²SCAN_eV": 0.4, "of_which_the_change_from_the_perfect_film_eV": 0.41, "shift_with_the_hole_eV": {"r²SCAN": 0.25, "LAK": 0.22, "HSE06": 0.27}}], "other_atoms_within_4_Å": {"columns": "the atom (and its neighbours), its distance from the defect in Å, its initial-state shift in r²SCAN, and the change in that from the perfect film, in eV", "rows": ["Ga 37 (3 O and 1 H, was 4 O) 1.74 0.57 0.43", "O 138 (InGaZn) 2.07 -0.31 0.03", "O 106 (InGaZn, was InGaZn2) 2.56 -0.39 -0.29", "In 20 (6 O) 2.59 0.07 -0.20", "In 5 (6 O) 2.60 -0.22 -0.07", "Zn 59 (3 O, was 4 O) 2.62 1.03 0.35", "O 166 (InGaZn) 2.68 0.41 0.34", "O 78 (InGaZn) 2.70 0.23 -0.03", "O 160 (InGaZn) 2.77 -0.55 -0.06", "O 91 (InGaZn) 2.78 0.09 0.00", "O 129 (In2Ga) 2.79 0.13 0.16", "Ga 47 (5 O) 2.85 -0.40 0.04", "O 86 (InGa2) 2.85 0.34 -0.13", "O 163 (Ga2Zn) 2.96 0.52 0.13", "O 92 (In2Ga2, was InGa2) 3.04 0.40 0.21", "Zn 58 (4 O) 3.19 0.18 0.14", "Ga 43 (4 O) 3.21 0.09 0.02", "Zn 64 (5 O) 3.25 -0.36 -0.03", "O 136 (GaZn2) 3.34 -0.47 0.04", "O 87 (InGa2) 3.35 0.33 0.05", "O 90 (In2GaZn) 3.35 0.07 0.06", "In 4 (5 O) 3.39 0.00 0.21", "Ga 44 (4 O) 3.42 -0.47 -0.14", "O 156 (InGaZn) 3.53 -0.30 -0.01", "O 123 (In2Ga) 3.54 0.23 -0.03", "O 113 (In2Zn2) 3.61 0.09 -0.07", "O 74 (In2GaZn, was In2Ga) 3.64 -0.31 0.19", "Ga 25 (4 O) 3.69 0.02 0.08", "O 115 (In2GaZn) 3.73 -0.28 0.25", "O 111 (InGa2) 3.73 0.39 0.18", "Zn 48 (4 O) 3.78 -0.22 -0.09", "Ga 32 (4 O) 3.91 0.11 0.04"]}, "initial-state_shifts_in_r²SCAN_of_the_cell's_94_O_other_than_a_hydroxyl's": {"mean_change_from_the_perfect_film_of_the_19_within_4_Å_eV": 0.05, "greatest_eV": {"here": 0.96, "at_the_same_sites_in_the_perfect_film": 0.86}, "number_over_+0.8_eV": {"here": 2, "at_the_same_sites_in_the_perfect_film": 1}}, "rough_addition_to_the_shifts_beside_the_defect_if_it_were_alone,_with_no_background_or_free_carriers,_as_a_point_charge_in_the_film's_calculated_static_permittivity_eV": 0.51, "mean_seconds_for_one_hole_on_16_vCPUs,_with_the_last_two_starting_from_r²SCAN's_orbitals": {"the start in PBEsol": 268, "r²SCAN": 532, "LAK": 588, "HSE06": 2637}, "run_times": ["r²SCAN ground state, with core levels and field gradients, in VASP, 2 runs (168 to 169 atoms): 525 to 774 s each on 16 vCPUs (AMD EPYC, Intel Xeon).", "single points with a core hole in r²SCAN, then LAK, then HSE06, in VASP, 2 runs (169 atoms): 3,816 to 4,240 s each on 16 vCPUs (AMD EPYC).", "LAK ground state, with core levels and field gradients, in VASP (169 atoms): 960 s on 16 vCPUs (AMD EPYC).", "HSE06 ground state, with core levels and field gradients, in VASP (169 atoms): 2,711 s on 16 vCPUs (AMD EPYC)."]}